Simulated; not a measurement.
{"formula": "CdCr2S4", "space_group": "Fd-3m", "property": "the electronic and static permittivities, Born charges and optical vibrations at Γ", "method": {"name": "the dielectric response, starting from the crystal as relaxed in r²SCAN+D4", "program": "our DFT code", "run_in": "PBEsol+U", "as_run": ["Perturbation theory here doesn't take r²SCAN+D4 with spin, so the crystal was relaxed again in PBEsol+U, with a U of 2.8 eV on Cr. Its cell is then 0.4% smaller, and its gap on the k-mesh is 1.04 eV."], "in_general": "Perturbation theory gives the electronic permittivity and Born charges, without dispersion corrections. Where it can't take the ground state's functional, the crystal is relaxed in another. Harmonic vibrations give the ions' part. Against measurements, r²SCAN's electronic permittivity was typically 5% off (HSE06's 2%), at worst 31% high or 66% low, and the top frequency 3%. Across 120 crystals, r²SCAN's static permittivity was typically 4% off below 20, and 21% above. Our DFT code gives the electrons' response and force constants. A repeat uses VASP. Our own scripts take slopes where VASP gives only forces or Berry phases, impose symmetry and sum rules, find the modes, and apply Gonze and Lee's formulas.", "caveats": ["In our tests on other crystals, without a U, PBEsol's electronic permittivity was typically 10% above measurement, and more at narrow gaps."]}, "notes": ["Our DFT code calculated the response to a field and the vibrations at Γ by perturbation theory in PBEsol+U, for the relaxed crystal, in its magnetic order."], "values": {"electronic_permittivity": 9.35, "static_permittivity": 11.6, "refractive_index": 3.058, "birefringence": 0, "lowest_optical_vibration_at_Γ_in_cm⁻¹": 95, "highest_vibration_at_Γ_without_the_longitudinal_shift_in_cm⁻¹": 374, "highest_vibration_at_Γ_with_the_longitudinal_shift_in_cm⁻¹": 380}, "structure": {"origin_choice": 2, "cell": {"a": 10.242}, "sites": [["Cd", "8a", 0.125, 0.125, 0.125], ["Cr", "16d", 0.5, 0.5, 0.5], ["S", "32e", 0.265, 0.265, 0.265]], "relaxed_in": "r²SCAN+D4", "starting_structure": "a measured one from the Crystallography Open Database"}, "notes_on_the_results": {"notes": ["Perturbation theory here doesn't take r²SCAN+D4 with spin, so the crystal was relaxed again in PBEsol+U, with a U of 2.8 eV on Cr. Its cell is then 0.4% smaller, and its gap on the k-mesh is 1.04 eV. In our tests on other crystals, without a U, PBEsol's electronic permittivity was typically 10% above measurement, and more at narrow gaps.", "Electronic permittivity ε∞, with the ions held: 9.35. Well below the gap and above the vibrations, the mean gives a refractive index of 3.058.", "Born charges in e, as means over directions: Cd +2.18, Cr +1.90 (principal values +1.17, +1.17 and +3.38), S −1.50.", "Static permittivity, with the ions free and the cell held: 11.6. Of the 2.29 that the ions add to the mean, 1.20 comes from the vibration at 335 cm⁻¹ (kinetic energy 54% Cr and 46% S), 0.67 from that at 101 cm⁻¹ (52% Cd, 25% S and 23% Cr) and 0.25 from that at 371 cm⁻¹ (64% S and 35% Cr). The polar vibrations' mean frequency, weighted by what each adds and taken over inverse squares, is 168 cm⁻¹.", "Optical vibrations at Γ, without the longitudinal shift, in cm⁻¹: 95 (×3), 101* (×3), 123 (×3), 201 (×2), 234 (×3), 239* (×3), 251 (×2), 268 (×3), 301, 305 (×2), 312 (×3), 333 (×3), 335* (×3), 371* (×3), 374, 374. Those marked * are infrared-active. The lowest one's kinetic energy is 92% Cd, and the highest one's 100% S. With the field that a long polar wave brings, the highest frequency in any direction is 380 cm⁻¹, and that vibration's kinetic energy is 62% S and 36% Cr."]}, "run_times": {"this_calculation": ["Our DFT code, PBEsol+U single point, 2 runs (14 atoms, spin-polarised): 17 s (4×4×4 k-mesh) and 29 s (5×5×5 k-mesh) on 4 vCPUs (AMD EPYC).", "Our DFT code, PBEsol+U relaxation (14 atoms, 4×4×4 k-mesh, spin-polarised, 4 steps): 48 s on 4 vCPUs (AMD EPYC).", "Our DFT code, PBEsol+U single point with band energies, 3 runs (14 atoms, 5×5×5 k-mesh, spin-polarised): from 28 s (bands at 6 k-points) to 37 s (bands at 21 k-points) on 4 vCPUs, summing to 97 s.", "Our DFT code, PBEsol+U DFPT Γ-point phonons, permittivity and Born charges with their ground state (14 atoms, 5×5×5 k-mesh, 8×8×8 k-mesh for the field's response in a reduced basis, spin-polarised): 5.2 min on 16 vCPUs (Intel Xeon).", "Together these used 95 vCPU-minutes."]}}